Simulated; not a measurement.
{"material": "amorphous SiO₂/largely crystalline HfO₂ with an oxide layer of 75% Ba and 25% Tb", "family": "dipole layers between amorphous silica and largely crystalline hafnia", "design": {"dopant": "Tb", "codopant": "Ba", "share": 75}, "added_cations_1e14_per_cm2": {"Ba": 5.44, "Tb": 1.81}, "method": "Learned potentials made this structure. NEP89 quenched the two films, and PET-MAD relaxed them, and then, with every mass set to 25 u, melted the middle of the stack at 5000 K, held it at 3200 K for 4.5 ps, cooled it to 1400 K in 9 ps and then to 100 K, and relaxed it. r²SCAN in our DFT code at 500 eV (PAW, Γ point, dipole correction) then relaxed it for up to 12 steps, towards 0.12 eV/Å. Atoms tagged 0 stayed where the potentials put them, and those tagged 2 moved as one body. The undoped stacks' and crystalline oxides' values were calculated beforehand in our DFT code, with the same PAW files. A threshold shift is the vacuum step of a blank, which is the same stack with a layer of HfO₂, less this stack's. The learned potential is poor for open 4f shells, so it melted Y in place of Tb, and only the DFT relaxation tells the two apart. There Tb is trivalent, with its 4f electrons held in the core, so their levels are left out of the gap.", "check_against_measurements": "This method missed its check: for six elements, differences between mean shifts were 0.32 V off, where 0.25 was allowed and predicting no change gives 0.44. That supports a large change's direction, and not its size. The other quantities are unchecked. No measured shift was compared for Ba. No measured shift was compared for Tb.", "limits": "There is no silicon channel, gate metal or fixed charge, and the layer was put at the interface by hand. The potentials have no explicit long-range electrostatics. PET-MAD's energies favour large dipoles more than r²SCAN's do, so it probably exaggerates differences between layers. The slab's free faces can set its gap. The melt's height is fixed by an assumed volume for each oxide, which the added thickness mostly repeats.", "note": "This is one small glass. Its step scatters from glass to glass by 0.6 to 1.2 V, depending on the layer, so only the mean of many is a prediction. A state's shares are as our DFT code divides it among the atoms, and another division would give other shares.", "caution": "Some of these results are doubtful; see the notes after them.", "zero_of_the_shifts": "The blank only adds HfO₂ to HfO₂, which should shift nothing, yet its vacuum step lies 0.26 ± 0.05 V from that of the stack with no layer, for an unknown cause. So the zero of these shifts is unsure by about that much, and those from the blank were mostly more negative than the measured ones.", "threshold_shift_of_all_cells_V": {"mean": -1.059, "standard_error": 0.084, "cells": 127, "mean_from_the_stack_with_no_layer": -0.798}, "r2SCAN": {"vacuum_step_hafnia_less_silica_eV": -2.065, "slab_gap_eV": 3.184, "highest_filled_state_shares": {"O": 0.95, "Si": 0.04, "Hf": 0.0, "Ba": 0.01, "Tb": 0.0}, "lowest_empty_state_shares": {"O": 0.39, "Si": 0.0, "Hf": 0.61, "Ba": 0.0, "Tb": 0.0}, "threshold_shift_V": 1.317, "largest_force_left_eV_per_angstrom": 0.103, "dopants": {"Ba": {"effective_coordination_number": 5.48, "oxygen_bond_angstrom": 2.72, "share_of_its_oxygens_on_Si": 0.62, "share_of_its_oxygens_on_Hf": 0.48}, "Tb": {"effective_coordination_number": 5.82, "oxygen_bond_angstrom": 2.292, "share_of_its_oxygens_on_Si": 0.23, "share_of_its_oxygens_on_Hf": 0.92}}, "Si_O_Si_bridges": 42, "oxygens_on_one_Si": 12, "O_O_bonds": 0}, "structure_from_the_learned_potentials": {"cell_angstrom": [10.5, 10.5, 30.0], "elements": "O Si Si O Si Si O O O O O O O O Si Si O Si O O Si O Si O O O O O O O O O Si Si Si Si O Si O O O O O O O O O Si Si Si O O Si O Si Si Si O O Si O Si O O O O O O O O Si O O O O Hf O Hf Hf O O Hf O O Hf O O O O O O O O O Hf O O O O Hf Hf O Hf Hf Hf O O Hf O Hf O O Hf Hf Hf O Hf O Hf Hf O Hf O O O O O O O O O O O O Hf O O Hf O O Hf Hf O O Ba Ba Ba Ba Ba O O O Ba O Tb O O O O O Tb", "tags": "00111101010010011110101010000111100000111001111110000100010111100000100121211221211121122222111212121221122221222221121211111112212111122221121211111111111111111", "positions_angstrom": [[3.792, 8.636, 7.856], [7.759, 6.128, 6.123], [9.955, 1.378, 9.736], [6.789, 7.212, 14.916], [0.174, 8.752, 9.211], [2.011, 9.567, 11.382], [2.529, 9.743, 5.927], [4.174, 5.035, 10.009], [0.84, 8.974, 7.73], [9.699, 7.382, 9.269], [9.82, 1.981, 8.258], [0.315, 0.647, 6.238], [1.328, 8.426, 10.321], [5.934, 2.507, 5.832], [5.158, 8.145, 8.597], [7.106, 7.674, 13.389], [6.479, 4.639, 14.331], [3.182, 1.186, 9.265], [7.906, 3.688, 16.45], [5.305, 6.587, 8.215], [1.946, 2.726, 11.335], [7.894, 6.068, 7.734], [3.476, 5.014, 11.448], [7.062, 10.428, 5.787], [6.545, 3.167, 9.737], [6.581, 5.103, 5.675], [7.075, 1.338, 7.984], [5.059, 8.904, 5.549], [7.426, 7.683, 5.714], [5.014, 8.268, 10.196], [3.336, 9.053, 12.207], [6.096, 0.774, 10.639], [7.919, 3.487, 10.507], [0.003, 4.905, 6.262], [1.467, 10.311, 7.011], [2.9, 5.617, 6.056], [6.392, 8.9, 7.854], [5.436, 4.038, 6.14], [0.641, 7.42, 17.142], [5.594, 8.028, 12.787], [8.7, 2.036, 10.536], [0.161, 3.307, 6.108], [8.515, 2.015, 5.936], [3.51, 6.635, 11.81], [1.92, 4.428, 11.394], [2.36, 2.05, 12.683], [3.024, 2.569, 10.086], [7.697, 4.872, 13.285], [6.101, 1.592, 9.29], [7.073, 1.446, 6.366], [10.377, 5.223, 7.86], [4.625, 1.343, 8.564], [3.629, 8.592, 6.22], [8.745, 4.817, 9.909], [6.535, 8.962, 6.215], [9.963, 1.967, 6.638], [4.356, 5.309, 8.479], [7.514, 6.322, 12.507], [9.2, 5.596, 5.54], [7.616, 2.096, 15.941], [2.796, 0.069, 10.373], [4.427, 7.996, 11.674], [9.983, 10.214, 9.653], [1.372, 5.433, 5.588], [4.016, 4.548, 5.469], [2.956, 5.472, 7.681], [5.168, 4.098, 7.755], [2.117, 0.875, 8.085], [0.627, 2.004, 10.653], [3.246, 7.139, 5.648], [9.157, 5.873, 8.713], [4.299, 4.292, 12.578], [4.295, 7.467, 24.531], [5.216, 5.792, 16.89], [0.797, 10.281, 24.486], [5.954, 10.042, 20.262], [1.77, 9.924, 18.463], [0.797, 3.661, 22.996], [4.297, 8.913, 23.009], [9.08, 1.41, 16.434], [6.049, 5.076, 22.515], [2.855, 5.297, 20.366], [7.52, 0.887, 20.1], [6.139, 3.751, 18.791], [4.296, 3.66, 22.999], [6.597, 1.597, 17.101], [8.221, 6.591, 17.333], [6.048, 10.326, 22.525], [0.796, 5.027, 24.471], [7.794, 10.28, 24.486], [7.799, 5.028, 24.472], [2.547, 5.075, 22.516], [9.708, 4.074, 18.763], [9.998, 1.403, 19.212], [0.832, 8.141, 18.99], [7.794, 2.223, 24.527], [9.914, 6.961, 19.771], [7.794, 7.468, 24.53], [6.22, 8.644, 18.766], [6.045, 6.323, 24.101], [9.31, 10.425, 20.42], [4.294, 2.221, 24.53], [0.797, 8.915, 23.012], [1.594, 8.282, 15.672], [6.028, 4.816, 20.381], [2.547, 2.546, 22.714], [9.547, 7.8, 22.72], [7.796, 8.914, 23.01], [9.545, 10.327, 22.53], [6.98, 5.562, 16.124], [6.045, 7.8, 22.719], [2.546, 10.327, 22.527], [9.546, 6.322, 24.102], [9.545, 1.079, 24.111], [2.546, 6.322, 24.101], [0.759, 9.362, 20.813], [9.375, 5.145, 20.429], [0.796, 2.223, 24.526], [0.969, 2.967, 19.16], [6.046, 1.076, 24.108], [4.242, 9.096, 20.93], [0.163, 0.535, 17.278], [0.619, 10.037, 15.645], [4.662, 6.17, 19.889], [0.809, 4.285, 20.845], [4.244, 3.878, 20.928], [4.48, 0.59, 19.431], [9.545, 2.548, 22.716], [4.3, 10.279, 24.483], [7.889, 3.767, 20.877], [4.297, 5.026, 24.472], [7.548, 6.194, 20.087], [2.422, 7.104, 19.435], [2.047, 1.734, 20.235], [8.065, 7.74, 18.922], [9.547, 5.075, 22.514], [6.044, 2.547, 22.715], [7.795, 3.662, 22.997], [2.547, 7.801, 22.719], [1.275, 2.17, 17.296], [2.694, 10.426, 20.295], [2.546, 1.078, 24.109], [7.877, 8.971, 20.834], [0.796, 7.467, 24.53], [10.325, 6.993, 12.388], [9.432, 0.522, 13.399], [10.428, 4.986, 16.221], [4.109, 6.07, 14.443], [4.252, 2.489, 17.731], [1.363, 6.817, 14.444], [7.673, 3.766, 12.085], [2.425, 4.308, 18.709], [5.094, 1.849, 12.699], [3.424, 8.09, 16.282], [4.415, 7.434, 18.103], [0.842, 9.737, 12.425], [7.289, 1.766, 14.434], [9.473, 9.361, 18.619], [9.093, 5.035, 14.08], [8.282, 8.721, 13.199], [7.916, 2.581, 18.69]]}, "structure_after_r2SCAN": {"cell_angstrom": [10.5, 10.5, 30.0], "elements": "O Si Si O Si Si O O O O O O O O Si Si O Si O O Si O Si O O O O O O O O O Si Si Si Si O Si O O O O O O O O O Si Si Si O O Si O Si Si Si O O Si O Si O O O O O O O O Si O O O O Hf O Hf Hf O O Hf O O Hf O O O O O O O O O Hf O O O O Hf Hf O Hf Hf Hf O O Hf O Hf O O Hf Hf Hf O Hf O Hf Hf O Hf O O O O O O O O O O O O Hf O O Hf O O Hf Hf O O Ba Ba Ba Ba Ba O O O Ba O Tb O O O O O Tb", "tags": "00111101010010011110101010000111100000111001111110000100010111100000100121211221211121122222111212121221122221222221121211111112212111122221121211111111111111111", "positions_angstrom": [[3.792, 8.636, 7.856], [7.759, 6.128, 6.123], [9.959, 1.379, 9.735], [6.831, 7.189, 14.895], [0.187, 8.75, 9.212], [2.036, 9.55, 11.377], [2.529, 9.743, 5.927], [4.169, 5.025, 10.009], [0.84, 8.974, 7.73], [9.706, 7.38, 9.278], [9.82, 1.981, 8.258], [0.315, 0.647, 6.238], [1.353, 8.418, 10.31], [5.934, 2.507, 5.832], [5.158, 8.145, 8.597], [7.138, 7.649, 13.364], [6.481, 4.622, 14.323], [3.182, 1.185, 9.262], [7.908, 3.664, 16.43], [5.305, 6.587, 8.215], [1.943, 2.738, 11.329], [7.894, 6.068, 7.734], [3.471, 5.032, 11.446], [7.062, 10.428, 5.787], [6.539, 3.164, 9.736], [6.581, 5.103, 5.675], [7.075, 1.338, 7.984], [5.059, 8.904, 5.549], [7.426, 7.683, 5.714], [5.041, 8.281, 10.193], [3.378, 9.068, 12.196], [6.098, 0.771, 10.633], [7.918, 3.479, 10.498], [0.003, 4.905, 6.262], [1.467, 10.311, 7.011], [2.9, 5.617, 6.056], [6.392, 8.9, 7.854], [5.436, 4.038, 6.14], [0.657, 7.368, 17.144], [5.621, 8.008, 12.777], [8.697, 2.03, 10.528], [0.161, 3.307, 6.108], [8.515, 2.015, 5.936], [3.512, 6.656, 11.789], [1.917, 4.439, 11.384], [2.351, 2.08, 12.69], [3.014, 2.568, 10.082], [7.701, 4.844, 13.276], [6.1, 1.59, 9.285], [7.073, 1.446, 6.366], [10.377, 5.223, 7.86], [4.625, 1.343, 8.564], [3.629, 8.592, 6.22], [8.744, 4.815, 9.911], [6.535, 8.962, 6.215], [9.963, 1.967, 6.638], [4.356, 5.309, 8.479], [7.525, 6.291, 12.492], [9.2, 5.596, 5.54], [7.615, 2.074, 15.927], [2.788, 0.07, 10.368], [4.452, 8.002, 11.661], [10.004, 10.212, 9.669], [1.372, 5.433, 5.588], [4.016, 4.548, 5.469], [2.956, 5.472, 7.681], [5.168, 4.098, 7.755], [2.117, 0.875, 8.085], [0.622, 2.009, 10.662], [3.246, 7.139, 5.648], [9.157, 5.873, 8.713], [4.293, 4.324, 12.585], [4.299, 7.427, 24.539], [5.224, 5.825, 16.883], [0.802, 10.241, 24.494], [5.96, 9.975, 20.271], [1.775, 9.868, 18.474], [0.801, 3.622, 23.004], [4.302, 8.873, 23.017], [9.043, 1.38, 16.521], [6.053, 5.036, 22.522], [2.861, 5.241, 20.37], [7.516, 0.817, 20.086], [6.132, 3.721, 18.772], [4.3, 3.621, 23.006], [6.547, 1.579, 17.039], [8.232, 6.555, 17.32], [6.053, 10.286, 22.532], [0.8, 4.987, 24.479], [7.799, 10.241, 24.493], [7.803, 4.988, 24.479], [2.551, 5.035, 22.523], [9.712, 4.035, 18.766], [10.006, 1.36, 19.269], [0.832, 8.085, 18.992], [7.798, 2.183, 24.535], [9.91, 6.912, 19.772], [7.798, 7.428, 24.537], [6.229, 8.594, 18.764], [6.05, 6.283, 24.109], [9.308, 10.363, 20.43], [4.299, 2.181, 24.537], [0.801, 8.875, 23.019], [1.568, 8.261, 15.667], [6.025, 4.766, 20.374], [2.552, 2.506, 22.722], [9.551, 7.76, 22.727], [7.801, 8.874, 23.018], [9.55, 10.287, 22.537], [6.98, 5.541, 16.116], [6.05, 7.76, 22.726], [2.55, 10.288, 22.534], [9.55, 6.282, 24.109], [9.549, 1.04, 24.118], [2.55, 6.283, 24.109], [0.759, 9.31, 20.822], [9.373, 5.098, 20.43], [0.801, 2.183, 24.534], [0.967, 2.921, 19.177], [6.05, 1.036, 24.116], [4.244, 9.036, 20.936], [0.138, 0.481, 17.308], [0.59, 10.024, 15.659], [4.657, 6.107, 19.869], [0.807, 4.218, 20.862], [4.251, 3.828, 20.935], [4.486, 0.517, 19.439], [9.55, 2.508, 22.723], [4.305, 10.239, 24.491], [7.888, 3.721, 20.877], [4.302, 4.987, 24.479], [7.548, 6.145, 20.079], [2.405, 7.05, 19.476], [2.078, 1.688, 20.226], [8.066, 7.682, 18.913], [9.551, 5.035, 22.521], [6.049, 2.508, 22.723], [7.799, 3.622, 23.004], [2.551, 7.761, 22.727], [1.245, 2.12, 17.319], [2.693, 10.375, 20.304], [2.55, 1.038, 24.117], [7.88, 8.913, 20.846], [0.801, 7.427, 24.538], [10.348, 6.953, 12.347], [9.474, 0.5, 13.382], [10.467, 4.923, 16.172], [4.13, 6.145, 14.428], [4.227, 2.408, 17.752], [1.375, 6.794, 14.442], [7.66, 3.74, 12.078], [2.421, 4.263, 18.713], [5.149, 1.896, 12.685], [3.398, 8.095, 16.261], [4.389, 7.438, 18.118], [0.878, 9.684, 12.444], [7.364, 1.746, 14.406], [9.48, 9.316, 18.622], [9.106, 4.989, 14.056], [8.322, 8.685, 13.168], [7.919, 2.52, 18.67]]}, "notes_on_the_results": {"known_limit": "Where our DFT code holds a lanthanide's 4f shell in the core, it uses pslibrary's PAW files with an added f projector. That projector was set by agreement with VASP, so a repeat in VASP isn't wholly independent. "}, "run_times": ["melt and quench of 2 cells with the learned potential PET-MAD, 64 runs (161 atoms): 2,252 to 5,806 s each on 4 vCPUs (AMD EPYC, Intel Xeon).", "r²SCAN relaxation in our DFT code, 127 runs (161 atoms): 147 to 1,047 s each on 16 vCPUs (AMD EPYC, Intel Xeon).", "HSE06 single point in our DFT code, 4 runs (161 atoms): 501 to 868 s each on 16 vCPUs (AMD EPYC, Intel Xeon)."]}